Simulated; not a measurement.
{"formula": "Ni7Pt5", "space_group": "Pmmm", "property": "magnetocrystalline anisotropy and orbital moments", "method": {"name": "r²SCAN with spin–orbit coupling, in the projected form, by second variation, summed by tetrahedra, without the spins' canting", "program": "dft", "known_error": "On 20 ferromagnetic metals in our tests, given their measured structures and orders, it had the measured easy direction for 16 and the anisotropy constant within a factor of two for 10, but another order can reverse its sign. r²SCAN has no unique form for spins that can tilt. On 60 random magnets with small cells, in the DFT code but with smearing, older PAW data and coarser k-meshes, the spin–orbit part in its multicollinear form, which we trust less, differed from the projected form's by a median of 21%, and had the other sign for 6."}, "notes": ["The anisotropy field is 2K/M, the magnetic hardness is √(K/μ₀M²), and the bound on the energy product is for a coercivity as large as that field.", "The anisotropy is for 0 K, and includes the dipolar energy. We haven't tested the orbital moments against measurements.", "An element's sites are numbered as they come in the structure.", "The remaining notes are on the crystal's structure and ground state.", "Another structure of this formula, one from Alexandria in space group P2, lies 12 meV per atom below the crystal.", "r²SCAN can give a metal moments that are too large, or that the real one lacks, and can choose the wrong order."], "caution": "Some of these results are doubtful; see the notes after them.", "values": {"anisotropy_constant_MJ_per_m3": 0.33, "anisotropy_energy_meV_per_magnetic_atom": 0.044, "easy_axis": "b", "hard_axis": "a", "direction_is_clear_of_the_k_point_error": true, "anisotropy_field_T": 1.3, "magnetic_hardness_parameter": 1.05, "bound_on_the_energy_product_kJ_per_m3": 74, "spin_magnetisation_T": 0.61, "orbital_moments_μB": {"spins along b": {"Ni1": 0.043, "Ni2": 0.019, "Ni3": 0.024, "Pt1": 0.126, "Pt2": 0.123, "Pt3": 0.087}, "spins along c": {"Ni1": 0.074, "Ni2": 0.026, "Ni3": 0.03, "Pt1": 0.11, "Pt2": 0.089, "Pt3": 0.101}}}, "structure": {"cell": {"a": 3.692, "b": 5.27, "c": 7.887}, "sites": [["Ni", "1a", 0, 0, 0], ["Ni", "2r", 0, 0.5, 0.3254], ["Ni", "4v", 0.5, 0.2505, 0.1597], ["Pt", "1e", 0, 0.5, 0], ["Pt", "2p", 0.5, 0.2564, 0.5], ["Pt", "2q", 0, 0, 0.3138]], "relaxed_in": "r²SCAN", "starting_structure": "a calculated one from the Alexandria database"}, "ground_state": {"method": "r²SCAN", "program": "dft", "energy_above_hull_meV_per_atom": 36, "magnetic_order": "ferromagnetic"}, "notes_on_the_results": {"notes": ["Spin–orbit coupling is added to the collinear state by second variation. In r²SCAN the spin moments within atomic spheres are Ni1 1.04, Ni2 0.97, Ni3 0.95, Pt1 0.35, Pt2 0.36, Pt3 0.35 μB. The magnetic atoms are taken to be those of Ni1, Ni2 and Ni3.", "The easiest direction is b. Spins along c cost 0.044 meV per magnetic atom more, and along a, the hardest, 0.495. The barrier between the first two is K = 0.325 MJ/m³, to within about 0.131 from the k-points and how they are summed.", "In meV per magnetic atom, the energy along c less that along b is made of +0.065 from spin–orbit coupling in second variation with smearing, −0.022 from removing the smearing and +0.001 from the dipolar fields between the atoms (without a sample's shape). Half the change in each element's spin–orbit energy is Ni −0.094, Pt +0.126. That splits what two elements cause together equally between them, and would add up to the first part if second order were exact. Here the shares add up to +0.032, which is far from it, so they are at best a rough guide to which element causes the anisotropy.", "Orbital moments are means over a site's atoms, projected on orthogonalised (Löwdin) atomic orbitals, in second variation, and positive where parallel to the atom's spin.", "The elements' parts nearly cancel, so second variation may be far off a self-consistent result.", "The dipolar part is summed over the spin density of the run without spin–orbit coupling. It leaves out each atom's field on itself, taking an atom to be all the points that lie nearest to it.", "In its projected form, r²SCAN sees the spin density only along the direction that is being tested, so a tilt of the spins away from that direction has no exchange field. Symmetry lets the spins cant when they lie along some of these directions. The projected form leaves out the energy of that canting, which can exceed the whole anisotropy, and reverse its sign.", "The finest k-mesh has 6,912 points. The directions' energies are summed on it by tetrahedra, which have no smearing but converge more slowly with the k-mesh. The density, the spin and orbital moments and the elements' shares have a Gaussian smearing of 0.1 eV. The PAW data and the cutoff, of 627 eV, are the defaults of the DFT code."]}, "run_times": {"this_property": ["r²SCAN single point (12 atoms, 256 k-points, spin-polarised): 66 s on 8 vCPUs (Intel Xeon).", "NumPy and SciPy, dipolar sum over the spin density: 8 s on 8 vCPUs (Intel Xeon).", "r²SCAN single point with force-theorem magnetic anisotropy, continued from the converged state, 2 runs (12 atoms, 256 k-points, spin-polarised): 8.3 min (2,048-point k-mesh for the non-self-consistent bands) and 11 min (6,912-point k-mesh for the non-self-consistent bands) on 8 vCPUs (Intel Xeon).", "Together these used 2.8 vCPU-hours."]}}